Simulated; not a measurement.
{"formula": "Ca2HfPt4Ga3", "space_group": "P-4m2", "property": "electric field gradients and quadrupole couplings", "method": {"name": "r²SCAN", "program": "dft", "known_error": "These runs use's own PAW data, which differ from the ground state's."}, "notes": ["The gradients are for atoms at rest. Vzz is the tensor's principal value of largest size. A coupling is the size of eQVzz/h, for the isotope's tabulated quadrupole moment Q (Stone, IAEA, INDC(NDS)-0833, 2021). A site's number counts its element's sites in the structure's order.", "Spin–orbit coupling is left out, which can move the gradients at and beside Hf and Pt. In our tests it moved some heavy elements' by next to nothing, and Bi's in Bi₂Se₃ by over half."], "caution": "Some of these results are doubtful; see the notes after them.", "values": {"sites": {"Ca": {"Vzz_1e21_V_per_m2": 0.95, "asymmetry": 0.22, "isotope": "43Ca", "quadrupole_coupling_size_MHz": 0.941, "highest_NQR_line_MHz": 0.201}, "Hf": {"Vzz_1e21_V_per_m2": 6.67, "asymmetry": 0.0, "isotope": "177Hf", "quadrupole_coupling_size_MHz": 543, "highest_NQR_line_MHz": 116}, "Pt1": {"Vzz_1e21_V_per_m2": 13.5, "asymmetry": 0.0, "Vzz_axis": "along c"}, "Pt2": {"Vzz_1e21_V_per_m2": 10.6, "asymmetry": 0.0, "Vzz_axis": "along c"}, "Pt3": {"Vzz_1e21_V_per_m2": 31.4, "asymmetry": 0.42, "Vzz_axis": "at right angles to c"}, "Ga1": {"Vzz_1e21_V_per_m2": 1.72, "asymmetry": 0.0, "isotope": "69Ga", "quadrupole_coupling_size_MHz": 7.12, "highest_NQR_line_MHz": 3.56}, "Ga2": {"Vzz_1e21_V_per_m2": -6.26, "asymmetry": 0.01, "isotope": "69Ga", "quadrupole_coupling_size_MHz": 25.9, "highest_NQR_line_MHz": 12.9}}}, "structure": {"cell": {"a": 4.151, "c": 11.191}, "sites": [["Ca", "2g", 0, 0.5, 0.2646], ["Hf", "1a", 0, 0, 0], ["Pt", "1c", 0.5, 0.5, 0.5], ["Pt", "1d", 0, 0, 0.5], ["Pt", "2g", 0, 0.5, 0.8524], ["Ga", "1b", 0.5, 0.5, 0], ["Ga", "2g", 0, 0.5, 0.6294]], "relaxed_in": "r²SCAN", "starting_structure": "a calculated one from the Alexandria database"}, "ground_state": {"method": "r²SCAN", "program": "dft", "energy_above_hull_meV_per_atom": 48, "magnetic_order": "none"}, "notes_on_the_results": {"notes": ["By Löwdin's projections in the DFT code, Pt1's d orbitals hold 9.01 electrons, and dxy + dx²−y² − (dxz + dyz)/2 − dz² is −0.10, with z along the axis of Vzz; Pt2's d orbitals hold 9.01 electrons, and dxy + dx²−y² − (dxz + dyz)/2 − dz² is −0.08, with z along the axis of Vzz; Pt3's d orbitals hold 8.96 electrons, and dxy + dx²−y² − (dxz + dyz)/2 − dz² is +0.02, with z along the axis of Vzz. These counts move charge from anions to cations, so they compare only between sites with like neighbours, and to about 0.03 electron. A positive imbalance makes Vzz more positive, but uneven p orbitals, which aren't counted, often outweigh it.", "The gradient at Pt1, Pt2 and Pt3 is what is left of large parts that cancel.", "At Ca, Hf, Ga1 and Ga2, a coarser mesh of k-points may change the gradient by up to a quarter, or by 0.04 × 10²¹ V/m² where it is small.", "We haven't compared a gradient at Pt1, Pt2 and Pt3 with measurement, so the known error doesn't cover it."]}, "run_times": {"this_property": ["r²SCAN single point with electric field gradients (10 atoms, 1,960 k-points): 2.1 min on 4 vCPUs (Intel Xeon).", "r²SCAN single point with electric field gradients on a coarser k-mesh as a check (10 atoms, 968 k-points): 2.0 min on 4 vCPUs (Intel Xeon).", "r²SCAN single point (10 atoms, 432 k-points): 36 s on 4 vCPUs (AMD EPYC).", "Together these used 19 vCPU-minutes."]}}